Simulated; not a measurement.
{"molecule": "ZnEt(NMe2)", "what": "The cross section and rate for the ionisation of (dimethylamido)(ethyl)zinc by electrons, with its polarisability, in the gas", "formula": "C4H11NZn", "ligands": {"Et": "ethyl", "NMe2": "dimethylamido"}, "about": "Each species is calculated as one molecule in vacuum, in its lowest form found. Molecules are chosen to fill series, and some have never been made.", "series": ["The ions of MEt(NMe2), in the gas", "The ions of Zn(NMe2)X, in the gas", "The ions of ZnEtX, in the gas", "The ions of ZnEt₂₋ₙ(NMe2)ₙ, in the gas"], "method": {"structure": "The lowest form found of the neutral, a singlet, from starts that the learned potential OrbMol-v2 proposed. It was relaxed in ωB97X-D3(BJ), in PySCF.", "cross_section": "The binary-encounter-Bethe (BEB) model of Kim and Rudd (Phys. Rev. A 50, 3954), a formula with no fitted constant, on the binding and kinetic energies of Hartree–Fock orbitals from PySCF 2.15.1. Those are in def2-TZVP. The level with the largest share (100%) of the orbital that ωB97X-D3(BJ)'s ion lacks is moved to ωB97M-V's vertical ionisation energy, as is any that lies above that, and the others keep Hartree–Fock's energies, which are often too deep. The rates depend strongly on those levels, so they're rougher than the peak. It's the total over all the ions that a collision gives, but leaves out excitation followed by autoionisation. Orbitals of like energies are listed together. Atoms beyond Ne have that basis uncontracted, and SBKJC core potentials, after Huo and Kim (Chem. Phys. Lett. 319, 576). Ionisation from those cores is left out.", "on_G₀W₀'s_levels": "The same sum, on ωB97X-D3(BJ)'s orbitals in that basis, with their binding energies from PySCF's G₀W₀ (density-fitted, by analytic continuation), and with no level moved. Each estimates a band of the photoelectron spectrum, without spin–orbit coupling, though beyond about 20 eV a real band often breaks up into satellites. Levels that DFT puts deeper than 40 eV only keep DFT's energies, and are marked so. A level's make-up is Löwdin's, in the free atoms' orbitals.", "dipole_and_polarisability": "ωB97M-V without its VV10 term, in PySCF, with all electrons in x2c-TZVPPall and diffuse functions. The polarisability is the electronic part alone, from the dipole in small static fields."}, "checks_against_measurements": ["On 13 measured peak cross sections of main-group molecules (etchants, CO2 and halides of Si, Ga, Ge and Sn), BEB on Hartree–Fock's levels is off by a mean of 1.54 Å² (20.6%), and it misses the limits that were set beforehand (20% in values, 50% in their differences, and 85% of those with the right sign). Its mean signed error is -9.8%, and its largest is 3.71 Å². Its differences between related molecules are 38% off, and 10 of the 11 that are clearly not zero have the right sign. On those 13, BEB on G₀W₀'s levels is off by 22.7%, and misses the limits too. On 7 more (alcohols, oxides of nitrogen and C2H2), which are too few to judge, the two are off by 12.5% and 20.6%, or 16.1% and 19.5% with a rough value for SiMe4.", "The rates, and the cross sections away from the peak, aren't checked.", "On 240 measured photoelectron bands up to 20 eV, of 50 small closed-shell molecules with no metal (matched in order), G₀W₀ is off by a mean of 0.24 eV (1.6%) and at most 1.0 eV, which passes the limit of 3% that was set beforehand. On 58 measured first bands of closed shells, many with heavy atoms, G₀W₀ is off by a mean of 0.15 eV (1.3%) and at most 0.5 eV, which passes the limit of 3% that was set beforehand. Radicals' aren't checked.", "On 16 measured polarisabilities (of hydrides, halides, three metallocenes and OsO4), ωB97M-V is off by a mean of 0.31 Å³ (3.6%), which passes the limit of 6% that was set beforehand, as do its trends. It had no case like this one, so this counts as unchecked."], "vertical_ionisation_energy_eV": {"ωB97M-V": 7.49, "PBE0-D3(BJ)": 7.34, "r²SCAN-D4": 7.27, "B2GP-PLYP-D3(BJ)": 7.48, "CCSD(T)": 7.57}, "Hartree–Fock_orbitals_[binding_eV,kinetic_eV,electrons]": [[8.6, 43.8, 2, "moved to the ionisation energy"], [10.1, 32.7, 2], [12.1, 45.5, 2], [12.9, 29.1, 2], [13.5, 33.9, 4], [14.1, 27.2, 2], [15.2, 27.6, 2], [15.6, 39.2, 2], [15.9, 25.6, 2], [16.2, 28.2, 2], [16.5, 37.8, 2], [20.3, 205.6, 2], [21.2, 296.2, 8], [22.1, 45.1, 2], [22.8, 97.1, 2], [25.3, 37.8, 2], [27.1, 35.7, 2], [31.5, 47.6, 2], [105.7, 151.2, 6], [158.0, 79.2, 2], [305.3, 436.0, 8], [421.9, 601.9, 2]], "BEB_cross_section_Å²": {"8 eV": 0.105, "10 eV": 0.541, "12 eV": 1.18, "15 eV": 2.61, "20 eV": 6.04, "30 eV": 11.1, "50 eV": 15.5, "70 eV": 16.5, "100 eV": 16.2, "200 eV": 13.2, "500 eV": 8.04, "1000 eV": 4.99}, "its_peak": {"eV": 76, "Å²": 16.6}, "BEB_rate_coefficient_for_Maxwellian_electrons_m³_per_s": {"kT = 2 eV": {"value": 7.1e-16, "with_the_methods'_highest_and_lowest_ionisation_energies": [6.8e-16, 8e-16]}, "kT = 3 eV": {"value": 4.3e-15, "with_the_methods'_highest_and_lowest_ionisation_energies": [4.2e-15, 4.6e-15]}, "kT = 5 eV": {"value": 2.4e-14, "with_the_methods'_highest_and_lowest_ionisation_energies": [2.3e-14, 2.5e-14]}, "kT = 10 eV": {"value": 1.2e-13, "with_the_methods'_highest_and_lowest_ionisation_energies": [1.1e-13, 1.2e-13]}}, "on_G₀W₀'s_levels": {"G₀W₀_levels_[binding_eV,kinetic_eV,electrons,make-up]": [[7.8, 47.1, 2, "74% N 2p"], [9.7, 35.0, 2, "60% C 2p"], [11.4, 53.4, 2, "32% N 2p, 21% C 2p"], [12.3, 32.6, 2, "51% C 2p, 47% H 1s"], [12.8, 36.7, 4, "64% C 2p, 26% H 1s"], [13.4, 28.0, 2, "59% C 2p, 38% H 1s"], [14.4, 38.7, 2, "62% C 2p, 28% H 1s"], [14.5, 67.1, 2, "47% C 2p, 20% H 1s"], [15.0, 28.2, 2, "60% C 2p, 28% H 1s"], [15.0, 38.3, 2, "52% C 2p, 26% H 1s"], [15.2, 84.3, 2, "41% C 2p, 21% H 1s"], [16.6, 193.7, 2, "61% Zn 3d"], [16.6, 267.9, 4, "88% Zn 3d"], [16.6, 303.9, 4, "100% Zn 3d"], [19.7, 40.5, 2, "33% H 1s, 28% C 2s"], [20.1, 52.5, 2, "32% C 2s, 31% H 1s"], [22.5, 38.3, 2, "48% C 2s, 32% H 1s"], [23.7, 35.9, 2, "61% C 2s, 30% H 1s"], [26.9, 48.0, 2, "44% N 2s, 27% C 2s"], [90.1, 150.6, 6, "100% Zn 3p", "DFT's"], [137.4, 78.8, 2, "99% Zn 3s", "DFT's"], [279.5, 435.6, 8, "99% C 1s", "DFT's"], [391.1, 601.5, 2, "100% N 1s", "DFT's"]], "BEB_cross_section_Å²": {"8 eV": 0.041, "10 eV": 0.457, "12 eV": 1.13, "15 eV": 2.82, "20 eV": 6.57, "30 eV": 12.1, "50 eV": 16.6, "70 eV": 17.8, "100 eV": 17.5, "200 eV": 14.4, "500 eV": 8.86, "1000 eV": 5.52}, "its_peak": {"eV": 78, "Å²": 17.8}, "BEB_rate_coefficient_for_Maxwellian_electrons_m³_per_s": {"kT = 2 eV": 6.7e-16, "kT = 3 eV": 4.4e-15, "kT = 5 eV": 2.5e-14, "kT = 10 eV": 1.2e-13}, "agreement": "Its first level, at 7.77 eV, is 4% above ωB97M-V's vertical ionisation energy. Its peak is 8% above that on Hartree–Fock's levels, and its rate at kT = 3 eV is 2% above theirs."}, "in_ωB97M-V": {"dipole_moment_D": 0.49, "mean_polarisability_Å³": 13.1}, "atoms_in_ωB97X-D3(BJ)_Å": "Zn 0.000 0.000 0.000; C -1.301 -2.581 -0.563; C -1.577 -1.101 -0.255; H -0.708 -2.706 -1.485; H -0.736 -3.071 0.248; H -2.234 -3.155 -0.699; H -2.204 -1.014 0.650; H -2.177 -0.653 -1.067; C 2.134 1.204 1.518; N 1.479 1.028 0.242; C 2.134 1.759 -0.819; H 3.188 0.854 1.498; H 2.156 2.269 1.833; H 1.619 0.640 2.313; H 1.619 1.612 -1.783; H 2.156 2.851 -0.622; H 3.188 1.437 -0.958", "run_times": ["ωB97X-D3(BJ) relaxations of a neutral species, with its vibrations, and its single points in four functionals and with spin–orbit coupling, and its ions at that structure, its Hartree–Fock orbitals and its dipole in small fields, in PySCF (17 atoms): 689 s on 8 vCPUs (AMD EPYC).", "ωB97X-D3(BJ) single points of a neutral and its cation, with the neutral's Hartree–Fock orbitals and G0W0 levels, in PySCF (17 atoms): 106 s on 4 vCPUs (Intel Xeon)."]}